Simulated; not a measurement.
{"formula": "CaTiMo(PO4)3", "space_group": "R3c", "property": "effective masses", "method": {"name": "r²SCAN+U without spin–orbit coupling or phonons, as the bare bands' conductivity masses, averaged over each edge's carriers at 300 K", "program": "The DFT code and BoltzTraP2 26.3.1"}, "notes": ["A carrier's mass is the harmonic mean over directions.", "The distance to the next band is the least at one k-point, among the states within 0.1 eV of the edge.", "The moments are held in their order, which a real crystal may have lost at 300 K. Another order, even of nearly the same energy, can halve or double a heavy mass.", "Values are capped at 50 mₑ. A heavier mass is only rough, and the interpolation's noise can make it far too light.", "These masses can depend strongly on the U, and with the same U two codes differed by a quarter in one of our tests. Real carriers in such a crystal may hop as small polarons, which are left out.", "Coordinates of k are in the reciprocal axes of the conventional cell.", "The remaining notes are on the crystal's structure and ground state.", "The gap in r²SCAN+U may be too narrow, but a U on Mo or W can also open a gap in a crystal that is really a metal.", "r²SCAN+U can choose the wrong magnetic order, or give one to a crystal that really has none."], "caution": "Some of these results are doubtful; see the notes after them.", "structure": {"cell": {"a": 8.699, "c": 21.912}, "sites": [["Ca", "6a", 0, 0, -0.0012], ["Ti", "6a", 0, 0, 0.1483], ["Mo", "6a", 0, 0, 0.3562], ["P", "18b", 0.0093, 0.2969, 0.2509], ["O", "18b", 0.0079, 0.1904, 0.9176], ["O", "18b", 0.0149, 0.1945, 0.1933], ["O", "18b", 0.1329, 0.4643, 0.9755], ["O", "18b", 0.1812, 0.4801, 0.2496]], "relaxed_in": "r²SCAN+U (U = 1.4 eV on Ti and 2.7 eV on Mo)", "starting_structure": "a calculated one from the Materials Project"}, "values": {"electron_mass_mₑ": "over 50", "electron_masses_by_direction_mₑ": {"in the ab plane": "over 50", "along c": "over 50"}, "electron_density_of_states_mass_mₑ": 20, "effective_density_of_conduction_states_at_300_K_per_cm3": 2.3e+21, "conduction_bottom_at": "Γ", "distance_to_the_next_conduction_band_of_its_spin_eV": 0.03, "hole_mass_mₑ": "over 50", "hole_masses_by_direction_mₑ": {"in the ab plane": "over 50", "along c": "over 50"}, "hole_density_of_states_mass_mₑ": 30, "effective_density_of_valence_states_at_300_K_per_cm3": 4e+21, "valence_top_at": "zone-boundary point k = (0.5, 0, 0.5)", "distance_to_the_next_valence_band_of_its_spin_eV": 0.0}, "ground_state": {"method": "r²SCAN+U", "program": "dft", "energy_above_hull_meV_per_atom": 13, "magnetic_order": "antiferromagnetic"}, "notes_on_the_results": {"notes": ["Electrons, whose edge lies at Γ: 110 mₑ in the ab plane and 58 along c, with a harmonic mean of 84. Their density-of-states mass, with all bands and valleys, is 20.2 mₑ. At the edge's own wavevector, the next band of its spin lies 0.07 eV higher. Among the states within 0.1 eV of the edge, that vertical distance falls to about 0.03 eV.", "Holes, whose edge lies at the zone-boundary point k = (0.5, 0, 0.5): 95 mₑ in the ab plane and 51 along c, with a harmonic mean of 74. Their density-of-states mass, with all bands and valleys, is 29.6 mₑ. At the edge's own wavevector, the next band of its spin lies 0.04 eV lower. Among the states within 0.1 eV of the edge, that vertical distance falls to zero.", "HSE06 puts the valence top at zone-boundary point k = (0, 0, 1.5), so the holes' masses may differ from these.", "A check of the slopes at some points suggests that the interpolation makes the holes about 10% too heavy."], "on_the_method": {"known_error": "We have no test on magnets or on bands as narrow as its electrons' and holes', whose masses depend strongly on the functional and the U, and whose real carriers often hop as small polarons."}}, "run_times": {"this_property": ["r²SCAN+U single point with band energies, 4 runs (36 atoms, 108 k-points, spin-polarised): from 53 s (bands at 23 k-points) to 6.1 min (bands at 320 k-points) on 16 vCPUs (AMD EPYC), summing to 14 min.", "BoltzTraP2, band interpolation and Boltzmann transport (36 atoms, 16 bands, 52 irreducible k-points): 5 s on 4 vCPUs (AMD EPYC).", "Together these used 3.8 vCPU-hours."]}}